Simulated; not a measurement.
{"formula": "SnNb2O6", "space_group": "C2/c", "property": "an insulator's optical gap, which is its quasiparticle gap less the exciton's binding", "method": {"name": "G₀W₀ with the Bethe–Salpeter equation, starting from the crystal as relaxed in r²SCAN", "program": "dft", "as_run": ["Optical gap by G₀W₀ and the Bethe–Salpeter equation, in the DFT code, from r²SCAN's states on its structure from r²SCAN. Spin–orbit coupling, phonons and the ions' screening are left out."], "by_quantity": ["optical gap: G₀W₀ and the Bethe–Salpeter equation, for the lowest exciton, which may be dark or indirect; estimated for the indirect exciton, with the direct one at 2.93 eV"], "in_general": "The lowest singlet exciton's binding energy is taken off G₀W₀'s gap from r²SCAN, which copper can make 1 eV too low. Spin–orbit coupling, phonons and the ions' screening are left out. The result missed 45 measured optical gaps above 3 eV by 0.4 eV on average, against HSE06's 0.8. It was 0.3 eV too high in d⁰ and f⁰ oxides under 5 eV, probably partly because our basis is incomplete, and averaged 0.3 too low above 5 eV. The DFT code calculates the quasiparticle levels and solves the equation. Our own scripts extrapolate both in k-points and basis, subtract the binding from the gap, and use the Wannier–Mott formula for an exciton that is too wide.", "caveats": ["No parameter was fitted to measurement, but r²SCAN is G₀W₀'s usual start here because it came nearest to measured gaps in tests, which may have included this crystal."]}, "notes": ["Optical gap by G₀W₀ and the Bethe–Salpeter equation, in the DFT code, from r²SCAN's states on its structure from r²SCAN. Spin–orbit coupling, phonons and the ions' screening are left out."], "values": {"optical_gap_by_G₀W₀_and_the_Bethe–Salpeter_equation_in_eV": "2.8 (estimated for the indirect exciton, with the direct one at 2.93 eV)", "energy_of_the_lowest_direct_exciton_by_G₀W₀_and_the_Bethe–Salpeter_equation_in_eV": 2.93, "excess_of_the_least_direct_gap_over_the_band_gap_by_G₀W₀_before_the_exciton_in_eV": 0.13, "binding_energy_of_the_exciton_that_the_optical_gap_counts_in_eV": 0.27, "band_gap_by_G₀W₀_before_the_exciton_in_eV": 3.07, "is_found_to_have_a_dark_or_weak_lowest_exciton_with_no_bright_line_within_0.4_eV_(counted_as_no_if_its_brightness_isn't_calculated)": false}, "structure": {"cell": {"a": 17.168, "b": 4.892, "c": 5.586, "beta": 91.4}, "sites": [["Sn", "4e", 0, 0.2273, 0.25], ["Nb", "8f", 0.1699, 0.2407, 0.6749], ["O", "8f", 0.0729, 0.0804, 0.5931], ["O", "8f", 0.1435, 0.4605, 0.9267], ["O", "8f", 0.2192, 0.0607, 0.3508]], "relaxed_in": "r²SCAN", "starting_structure": "a measured one from the Crystallography Open Database"}, "notes_on_the_results": {"notes": ["Band gap by G₀W₀: 3.07 eV, indirect, from the zone-boundary point k = (1, 0, 0) to a point near k = (0.98, 0.27, −0.14). The least direct gap is 3.20 eV, at a point near k = (1, 0.19, −0.08). Here k is in the reciprocal axes of the conventional cell.", "On r²SCAN's bands, all moved by one shift, the equation binds the lowest singlet exciton by 0.27 eV below the least direct gap, with an electronic permittivity of 5.75 in the random-phase approximation, after numerical corrections to the 0.24 and 0.26 eV that meshes of 48 and 100 k-points give. G₀W₀'s own levels, by a run on a coarse mesh, hardly change that.", "The lowest singlet is dark, with an oscillator strength of only about 0.006 per nm³. It sets the optical gap all the same, since it can still absorb a little, by itself or with a phonon. The first bright line lies about 65 meV above it.", "Optical gap: 2.80 eV, with a numerical error of about 0.06 eV. That is an estimate of the indirect exciton's energy. Only the direct exciton is calculated, which lies at 2.93 eV, and the indirect one is taken to be bound as strongly. Light makes an indirect exciton only with a phonon, so absorption begins weakly.", "Spin–orbit coupling changes r²SCAN's gap by under 0.02 eV, which isn't included."], "on_the_method": {"caveats": ["Optical gap: 2.80 eV, with a numerical error of about 0.06 eV. That is an estimate of the indirect exciton's energy."], "uncertainty_of_the_calculation": {"optical gap": "0.06 eV"}}}, "run_times": {"this_calculation": ["G₀W₀@r²SCAN quasiparticle energies with their ground state, 3 runs (18 atoms): from 25 s (2×2×2 k-mesh, 609 bands, 100 eV screening cutoff) to 49 s (2×2×2 k-mesh, 657 bands, 105 eV screening cutoff) on 4 vCPUs (AMD EPYC), summing to 1.8 min.", "G₀W₀@r²SCAN quasiparticle energies with their ground state, 2 runs (18 atoms): 14 s (25 k-points, 609 bands, 100 eV screening cutoff) and 33 s (2×2×2 k-mesh, 1,213 bands, 165 eV screening cutoff) on 16 vCPUs (AMD EPYC).", "G₀W₀@r²SCAN quasiparticle energies with their ground state (18 atoms, 2×2×2 k-mesh, 2,316 bands, 260 eV screening cutoff): 63 s on 60 vCPUs (AMD EPYC).", "r²SCAN single point with band energies, 2 runs (18 atoms, 36 k-points): 8 s (bands at 11 k-points) and 9 s (bands at 3 k-points) on 4 vCPUs (AMD EPYC).", "r²SCAN single point with band energies, 3 runs (18 atoms, 196 k-points): from 11 s (bands at 1 k-point) to 23 s (bands at 21 k-points) on 16 vCPUs, summing to 50 s.", "r²SCAN DFPT permittivity and Born charges with their ground state (18 atoms, 120 k-points, 960-point k-mesh for the field's response in a reduced basis): 11 min on 16 vCPUs (AMD EPYC).", "BSE@r²SCAN singlet and triplet excitons with their ground state and RPA screening, 5 runs (18 atoms): from 32 s (25 k-points, 5 valence and 9 conduction bands, 188 empty bands in the screening, 50 eV screening cutoff) to 5.3 min (100 k-points, 5 valence and 9 conduction bands, 188 empty bands in the screening, 50 eV screening cutoff) on 16 vCPUs, summing to 13 min.", "BSE@G₀W₀@r²SCAN singlet exciton with its quasiparticle energies and ground state (18 atoms, 48 k-points, 5 valence and 9 conduction bands, 533 empty bands in the screening, 100 eV screening cutoff): 16 min on 16 vCPUs (Intel Xeon).", "r²SCAN+SOC single point with band energies (18 atoms, 36 k-points, with a search for the band edges over many further k-points): 14 s on 16 vCPUs (AMD EPYC).", "Together these used 12 vCPU-hours."]}}